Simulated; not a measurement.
{"step": "cyclo[C(CHC)CHCHCHCH]* + O* → cyclo[C(CHC)CCHCHCH]* + OH*", "face": "Ir(111)", "about": "Part of a network of reactions for the thermal atomic layer deposition of Ir on itself. The slab was cut from the crystal at rev-vdW-DF2's lattice (a = 3.859 Å), and is 11.1 Å thick, with its lowest 67% of atoms held. In rev-vdW-DF2's tests of this slab with Cl, CO and an adatom, a finer k-mesh than the energies' moved an energy of adsorption by up to 0.02 eV (1.0%), a wider cell (where the site was the same) by 0.05 eV (2.3%), and more held layers by 0.06 eV (2.9%), where the percentages are of those energies' mean size.", "method": "Plane-wave PAW DFT in our DFT code. rev-vdW-DF2 made the structures and vibrations, from starts that learned potentials proposed, and r²SCAN+rVV10, optB88-vdW and RPBE are single points on those structures. optB88-vdW is close kin to rev-vdW-DF2, so their agreement shows little, and RPBE has no dispersion, so it binds large fragments too weakly. A star marks what is adsorbed. Each fragment is alone in its cell on a clean face, where a film that grows is crowded and rough. Energies are electronic, with no zero-point energy unless they say so. The slab is Ir96, with its lowest 64 atoms held, in a cell of 1.03 nm² by 30 Å, with a dipole correction. Its k-mesh is 2×2 shifted for structures and 3×3 shifted for energies, which are extrapolated from a Gaussian smearing of 0.2 eV. Each energy had a search for lower electronic states. rev-vdW-DF2's also tested for a magnet, and the other methods have spin only where it found one. Wavenumbers are with the slab held still, so by the reduced mass the stretch of a bond to one of its atoms is too low, by up to about half where that atom is much the lighter. Reactants and products are each at their lowest found, and apart, from runs that aren't among those timed here. Atoms count as bonded within 1.22 times the sum of their covalent radii plus 0.1 Å, and hollows of different stacking aren't told apart.", "search": "The learned potential PET-MAD began 18 scans and 40 guesses with the bonds half made, and refined the lowest, which it also tried at 24 other places. Another learned potential climbed from 32 copies of the lowest tops. DFT tried 4 of the lowest paths, and a lower one may exist. Moves between sites and conformers are taken to be faster than the step. One calculator jumped between all these structures, which is the likely cause of any warning on its trajectory's energy.", "known_errors": ["Against 15 barriers of small molecules on Ru, Rh, Ir and NiAl, derived from measurements (three are those of functionals that match molecular beams, one of them RPBE), the mean absolute error was 0.41 eV (46% of the mean size) in rev-vdW-DF2, 0.50 (55%) in r²SCAN+rVV10, 0.35 (39%) in optB88-vdW and 0.16 (18%) in RPBE. On average rev-vdW-DF2 put the 7 from the gas 0.56 eV (77%) too low, the 5 splittings on the surface 0.29 eV (31%) too low and the 3 recombinations 0.28 eV (22%) too high. In rev-vdW-DF2, 29 differences between them of over 0.2 eV (0.87 on average) were 58% off, and 86% had the right sign. So rev-vdW-DF2 missed our pass mark (0.2 eV and 25%, with differences under 50% off and 85% right in sign). RPBE met it. Trends between faces are barely tested. No measured case had a halogen, a precursor or a large ligand, or was on Mo or a silicide.", "A random 162 steps were searched again on PET-MAD alone, about three times as hard and from another seed. In rev-vdW-DF2 its top was over 0.1 eV lower (about 14% of a typical barrier) in 24, and that much higher in 11. Only 10 of the lower ones were converged saddles that lead to the products, and those were at most 0.5 eV lower.", "As a test of the program alone, VASP made r²SCAN+rVV10 single points on the same structures for 1099 steps of smaller fragments without spin. Its barriers differed from our DFT code's by a mean 0.004 eV (0.6% of their mean size), and by at most 0.03."], "outcome": "The top is a saddle that was converged on DFT's forces, with a negative curvature along its mode. DFT relaxations from its two sides gave the structures before and after it. Those could stop at 0.05 eV/Å, so either may be a shelf and no true minimum.", "top_above_the_reactants_eV": {"rev-vdW-DF2": 1.5, "r²SCAN+rVV10": 1.57, "optB88-vdW": 1.52, "RPBE": 1.55, "range": "0.07 eV, 5% of their mean size (0.07 eV without RPBE)"}, "reaction_energy_eV": {"rev-vdW-DF2": 0.78, "r²SCAN+rVV10": 0.78, "optB88-vdW": 0.86, "RPBE": 0.78, "range": "0.08 eV, 10% of their mean size (0.08 eV without RPBE)", "signs": "agree"}, "rates": {"about": "By transition-state theory, at kT/h over the highest in free energy of the top and the two sides, with no tunnelling, diffusion or count of equivalent paths. Where two fragments meet, a constant is per site, and is to be multiplied by both coverages. The adsorbate's atoms vibrate harmonically on a rigid slab, with imaginary modes and those under 50 cm⁻¹ raised to that, which understates the entropy of what is loosely bound.", "°C": [200, 300, 400], "forward": {"rev-vdW-DF2_zero_point_change_to_the_top_eV": -0.14, "rev-vdW-DF2_prefactor_over_the_top_at_300_°C_per_s": "9.0e+12", "log10_rate_constant_per_s": {"rev-vdW-DF2": [-1.6, 1.0, 2.8], "r²SCAN+rVV10": [-2.3, 0.4, 2.3], "optB88-vdW": [-1.8, 0.8, 2.7], "RPBE": [-2.1, 0.6, 2.4], "range": [0.7, 0.6, 0.5], "range_without_RPBE": [0.7, 0.6, 0.5]}}, "backward": {"rev-vdW-DF2_zero_point_change_to_the_top_eV": -0.11, "rev-vdW-DF2_prefactor_over_the_top_at_300_°C_per_s": "6.9e+12", "log10_rate_constant_per_s": {"rev-vdW-DF2": [6.3, 7.5, 8.3], "r²SCAN+rVV10": [5.5, 6.8, 7.7], "optB88-vdW": [6.9, 8.0, 8.7], "RPBE": [5.8, 7.0, 7.9], "range": [1.4, 1.2, 1.0], "range_without_RPBE": [1.4, 1.2, 1.0]}}}, "in_rev-vdW-DF2": {"apart": {"cyclo[C(CHC)CHCHCHCH]*": "C to 3 Ir; C to 1 Ir (×6)", "O*": "O to 3 Ir", "cyclo[C(CHC)CCHCHCH]*": "C to 3 Ir; C to 1 Ir (×5); C to 2 Ir", "OH*": "O to 2 Ir"}, "along_the_path": {"before": {"eV_against_the_top_on_the_structures_mesh": -1.27, "parting_C5–H6_Å": 1.09, "forming_H6–O13_Å": 2.77, "bonded": "C to 3 Ir; C to 1 Ir (×5); O to 3 Ir"}, "top": {"eV_against_the_top_on_the_structures_mesh": 0.0, "parting_C5–H6_Å": 1.49, "forming_H6–O13_Å": 1.15, "bonded": "C to 3 Ir; C to 1 Ir (×5); O to 2 Ir"}, "after": {"eV_against_the_top_on_the_structures_mesh": -0.04, "parting_C5–H6_Å": 1.85, "forming_H6–O13_Å": 1.01, "bonded": "C to 3 Ir; C to 1 Ir (×5); O to 2 Ir"}}, "at_the_top": {"bonds_to_the_slab_Å": {"C1–Ir(s)": [1.97, 2.05, 2.12], "C2–Ir(s)": [2.19], "C5–Ir(s)": [2.07], "C7–Ir(s)": [2.19], "C9–Ir(s)": [2.3], "C11–Ir(s)": [2.22], "O13–Ir(s)": [2.07, 2.11]}, "own_bonds_Å": {"C1–C2": 1.44, "C2–C4": 1.47, "C4–C5": 1.44, "C5–C7": 1.51, "C7–C9": 1.47, "C4–C11": 1.48, "C9–C11": 1.42, "H6–O13": 1.15}, "bader_charge_e": -1.09, "bader_charges_e": {"C1": -0.36, "C2": -0.07, "C4": -0.03, "C5": -0.27, "C7": -0.1, "C9": -0.07, "C11": -0.09, "O13": -0.88}, "work_function_eV": {"clean": 5.75, "with_it": 4.85}, "d_band_centre_of_the_bonded_atoms_when_clean_eV": -2.13, "largest_move_of_a_slab_atom_Å": 0.24, "wavenumbers_cm-1": "871i 153 188 226 278 290 354 397 432 474 481 513 524 576 602 636 688 760 818 829 839 892 925 952 971 1041 1086 1158 1196 1221 1270 1305 1318 1324 1364 3008 3031 3081 3093", "structure_Å": "C1 0.00 0.00 1.31; C2 1.07 -0.52 2.13; H3 0.87 -1.40 2.75; C4 2.43 0.02 2.22; C5 3.02 1.32 1.99; H6 2.66 2.76 2.03; C7 4.53 1.16 2.09; H8 5.09 1.87 2.70; C9 4.77 -0.28 2.27; H10 5.71 -0.69 2.63; C11 3.52 -0.97 2.34; H12 3.38 -1.97 2.74; O13 2.64 3.85 1.67; Ir(s) -1.42 -0.91 0.15; Ir(s) 1.34 -1.00 0.01; Ir(s) -0.08 1.52 0.06; Ir(s) 2.67 1.39 -0.05; Ir(s) 5.38 1.45 0.09; Ir(s) 4.11 -1.03 0.20; Ir(s) 1.31 3.84 0.08; Ir(s) 4.01 3.86 0.07"}}, "run_times": ["a search for a fragment's poses with the learned potential PET-MAD (108 atoms): 758 s on 16 vCPUs (AMD EPYC).", "a search for a step's saddles with the learned potential PET-MAD (109 atoms): 2,805 s on 16 vCPUs (AMD EPYC).", "rev-vdW-DF2 search for a saddle and its ends in our DFT code, with the learned potential PET-MAD choosing the steps, 2 runs (109 atoms): 1,032 to 1,840 s each on 16 vCPUs (AMD EPYC).", "rev-vdW-DF2 relaxation of a slab in our DFT code (96 atoms): 58 s on 16 vCPUs (AMD EPYC).", "rev-vdW-DF2 single point on a slab in our DFT code, with a search for lower electronic states, 3 runs (96 to 109 atoms): 37 to 677 s each on 16 vCPUs (AMD EPYC).", "r²SCAN+rVV10 single point on a slab in our DFT code, with a search for lower electronic states, 2 runs (96 to 109 atoms): 276 to 342 s each on 16 vCPUs (AMD EPYC).", "optB88-vdW single point on a slab in our DFT code, with a search for lower electronic states, 2 runs (96 to 109 atoms): 70 to 102 s each on 16 vCPUs (AMD EPYC).", "RPBE single point on a slab in our DFT code, with a search for lower electronic states, 2 runs (96 to 109 atoms): 52 to 107 s each on 16 vCPUs (AMD EPYC).", "searches for saddles and their ends with a learned potential, and not DFT (109 atoms): 13 s on one shared H100.", "rev-vdW-DF2 force constants of an adsorbate by finite differences in our DFT code, 3 runs (109 atoms): 826 to 886 s each on 16 vCPUs (AMD EPYC)."]}